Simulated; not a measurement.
{"formula": "CoNi3Si4", "space_group": "P2_1/m", "property": "a calculation that gave no result", "of": {"calculation": "a search for hops in a learned potential", "settings": {"ion": "Si", "by": "vacancy"}}, "method": {"name": "a search for hops in a learned potential, for the crystal as relaxed in r²SCAN", "program": "UPET 0.3.1, and the DFT code"}, "notes": ["The remaining notes are on the crystal's structure and ground state.", "r²SCAN puts the magnetic metals Cr, Fe and Co too low in energy beside many of their compounds, so one that has been made can seem unstable, most of all where that element is among its competing phases."], "structure": {"cell": {"a": 5.123, "b": 3.259, "c": 11.304, "beta": 90.16}, "sites": [["Co", "2e", 0.0051, 0.25, 0.1546], ["Ni", "2e", 0.0079, 0.25, 0.654], ["Ni", "2e", 0.506, 0.25, 0.0947], ["Ni", "2e", 0.507, 0.25, 0.5963], ["Si", "2e", 0.1712, 0.25, 0.9612], ["Si", "2e", 0.1805, 0.25, 0.4609], ["Si", "2e", 0.6812, 0.25, 0.2866], ["Si", "2e", 0.691, 0.25, 0.7926]], "relaxed_in": "r²SCAN", "starting_structure": "an ordered model of a disordered alloy, made by putting other elements into a structure from the Materials Project or the Crystallography Open Database and relaxing it with the learned potential PET-OMat"}, "ground_state": {"method": "r²SCAN", "program": "dft", "energy_above_hull_meV_per_atom": 9, "magnetic_order": "none"}, "notes_on_the_results": {"notes": ["No barrier is given for Si by vacancies, since the lowest path that was found between Si's own sites needs a hop of 2.62 Å, while Co's lie 2.23 Å from them, so that a cycle of jumps through those, which isn't tried, may be lower. So DFT had no sound path to calculate. The search ran in the learned potential PET-MAD, in a supercell of 64 atoms that repeats every 8.3 Å, with the crystal's lattice held. The vacancy and its saddles were then relaxed again in a cell of 256 atoms (15.2 Å), whose energies are given. The vacancy is lowest at Si2. It is 0.29 eV higher at Si3, 0.38 eV higher at Si4 and 0.82 eV higher at Si1. Energies are counted from the vacancy's lowest form. The vacancy's lowest hops are one from Si2 to Si2, of 2.62 Å, with its saddle at 0.91 eV; one from Si2 to Si2, of 3.26 Å along b, at 1.26 eV; one from Si3 to Si3, of 3.26 Å along b, at 1.27 eV; one from Si3 to Si4, of 2.66 Å, at 1.37 eV; one from Si2 to Si4, of 3.36 Å, at 1.46 eV. Of 26 candidate hops, 13 were followed to a saddle. As the potential relaxes them, without DFT, the hops that it followed to a saddle cross the crystal along b at 0.91 eV, which fails a check and may be far off. That figure doesn't count as a value. Every barrier, place, length and energy here, but the perfect crystal's, comes from structures that the learned potential relaxed and DFT didn't. Within one search, any second potential only recalculates the energies, with no atom moved, and its figures aren't given here."]}, "run_times": {"this_calculation": ["The learned potential PET-MAD, relaxations and nudged elastic bands for a vacancy's hops (63 atoms, at least 13 paths, minima and saddles relaxed again with 255 atoms): 13 min on 16 vCPUs (Intel Xeon)."]}}